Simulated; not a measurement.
{"formula": "ThRh3", "space_group": "Pm-3m", "property": "relaxed structure and ground state", "method": {"name": "LAK", "program": "VASP 6.6.1", "in_general": "The crystal is relaxed with density functional theory in VASP, a plane-wave PAW code, using LAK, a meta-GGA functional, with spin. DFT starts from a learned potential's guess (PET-MAD or PET-OMat) where that lies near the starting structure, and from the starting structure too where the guess goes far. A few collinear magnetic orders are tried wherever a moment survives, and the relaxation keeps the starting symmetry unless such an order lowers it. All this is at 0 K, for perfectly ordered crystals, without zero-point energy, spin–orbit coupling, a Hubbard U or long-range dispersion forces. VASP gives the energies, forces and stresses, and our own optimiser moves the atoms and the cell, with the stress corrected for the finite cutoff."}, "notes": ["Thorium has no stable isotope, so this crystal is radioactive."], "values": {"volume_Å3_per_atom": 18.24, "density_g_per_cm3": 12.31, "formation_energy_eV_per_atom": -0.76, "band_gap_eV": 0.0, "magnetic_order": "none"}, "structure": {"cell": {"a": 4.179}, "sites": [["Th", "1a", 0, 0, 0], ["Rh", "3c", 0, 0.5, 0.5]], "relaxed_in": "LAK", "starting_structure": "a measured one from the Crystallography Open Database", "before_relaxation": {"space_group": "Pm-3m", "cell": {"a": 4.146}, "sites": [["Th", "1a", 0, 0, 0], ["Rh", "3c", 0, 0.5, 0.5]]}}, "measured": ["Measured at an unlisted temperature: a = 4.146 Å (Murabayashi and Kleykamp, Journal of the Less-Common Metals 39, 235, 1975; COD 1522560). The relaxed volume is 2.4% larger."], "notes_on_the_results": {"notes": ["Relaxed ThRh₃: space group Pm-3m, 4 atoms in the primitive cell, 18.24 Å³ per atom, 12.31 g/cm³", "Neighbours: Th has 12 Rh at 2.95 Å [cuboctahedron]. Rh has 4 Th at 2.95 Å and 8 Rh at 2.95 Å [cuboctahedron].", "Formation energy: −0.760 eV per atom, from fcc Th (space group Fm-3m) and fcc Rh (space group Fm-3m).", "Magnetism: no moments. No lower state came from starting with parallel spins.", "Band gap (LAK): none, so it is a metal. The density of states at the Fermi level, averaged over about 0.1 eV, is 0.86 per eV per atom."]}, "run_times": {"this_calculation": ["VASP, LAK single point, 3 runs (4 atoms, light settings): from 64 s (500 k-points) to 2.4 min (500 k-points, spin-polarised) on 4 vCPUs, summing to 5.7 min.", "The learned potential PET-OMat, finite-difference Hessian to precondition DFT's relaxation, 2 runs (4 atoms): 6 to 8 s each on 4 vCPUs (AMD EPYC).", "VASP, LAK relaxation (4 atoms, 250 k-points, 4 steps): 3.6 min on 4 vCPUs (Intel Xeon).", "VASP, LAK relaxation (4 atoms, 1,458 k-points, 3 steps): 2.0 min on 16 vCPUs (AMD EPYC).", "VASP, LAK single point with band energies (4 atoms, 686 k-points, bands at 78 k-points): 2.2 min on 4 vCPUs (Intel Xeon).", "Together these used 79 vCPU-minutes."]}}